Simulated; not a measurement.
{"material": "Al0.75Sc0.25N with O on 6.25% of the anion sites and compensating vacancies on 2.08% of the cation sites, as a (0001) film at -1% biaxial strain", "series": ["Al0.75Sc0.25N with 3 O on anion sites and 1 cation vacancy, in a cell of 48 formula units, as a film: the strain changes"], "method": "Plane-wave PAW DFT in our DFT code, with static nuclei, in a neutral periodic cell of 48 formula units, Al35Sc12N45O3. Structures were searched with the learned potential PET-MAD, which also proposed the steps, and relaxed on r²SCAN+rVV10's forces at the k-point (¼, ¼, ¼). Values in r²SCAN, PBEsol and LDA are each relaxed again in that functional, on its own lattice, and HSE06's are single points on the r²SCAN+rVV10 structures. Energies, gaps and charges are taken on four k-points that include Γ, after a search for lower electronic states, which also tries spin in the main method, and in the others if the gap is narrow. A gap is between the last filled and the first empty level there, a defect's included. The smooth cutoff is centred at 570 eV, or 510 eV in HSE06. The film is a bulk cell with no surfaces, whose plane is held at this strain from the same composition's stress-free wurtzite phase (positive is tensile). Its height is free. The cations are in one fixed quasi-random arrangement. Coordinations are Hoppe's effective ones, with their weighted bond lengths. The dopants' and vacancies' sites aren't searched again in the reversed state, so it can differ in energy. Uniform reversal is a climbing elastic band on which the columns of atoms along c are held in step. The atoms are otherwise free. A barrier is its top over the starting state. That top wasn't tested for a second unstable direction, so a lower way may lie beside it. The polarisation is half the charge that a reversal moves along c, by Berry phases. Those phases, and the images' and the reversed state's energies, are at (¼, ¼, ¼). The steepest slope is the field along c at which the band's own path would run downhill throughout. Nothing is relaxed in a field, so it only estimates the intrinsic coercive field. Real films switch by nuclei and moving walls, at lower fields. The free path holds no atoms, and its barrier depends on the cell's size. It was searched with PET-MAD, on which its way between the saddles rests. The other methods have only the saddle that is highest in the main one.", "known_errors": ["The checks against measurements give mean differences, for r²SCAN+rVV10 unless another method is named. Our marks were set beforehand. A value's is in brackets, and changes between compositions or stresses have to be within 50% of their size, with 80% going the right way.", "The polarisation, against the remanent one of AlScN, AlBN, AlYN, AlGdN, GaScN and ZnMgO films: 7% off on 15 values (mark 10%); the changes are 37% off; 6 of 6 go the right way. This met our marks.", "The steepest slope of a uniform reversal's energy against its polarisation, in stress-free cells, against alloy films' coercive fields: 4.0 times as large on 9 values (mark 50%). This missed our marks. In clamped AlScN it's 6 times. Films switch by nuclei and moving walls.", "That slope's relative changes, against those of coercive fields: the changes are 39% off; 12 of 14 go the right way. This met our marks.", "Barriers have no measured values. Other dopants weren't checked, nor the effects of vacancies.", "VASP's r²SCAN+rVV10 differs by 1% on 6 barriers (of 228 meV per formula unit on average).", "In undoped crystals, on 24 barriers (of 409 meV per formula unit on average), the differences from the RPA are 3% for r²SCAN+rVV10, 4% for r²SCAN, 8% for PBEsol, 4% for LDA and 2% for HSE06.", "The free path is searched twice, the second time harder, and the lower sound one is kept. ", "Our DFT code warns that the Berry phases' mesh is coarse, but 2×2×4 k-points changed 7 polarisations by 0.2% at most.", "Another quasi-random arrangement of the dopants changed 12 uniform barriers by 4% on average, and 19 meV per formula unit at most."], "starting_state": {"r²SCAN+rVV10": {"a_A": 3.189, "c_A": 5.047, "c_over_a": 1.583, "mean_u": 0.3889, "least_and_most_buckling_of_a_column_A": [0.08, 0.67], "volume_per_cation_site_A3": 22.23, "by_element": {"Al": {"coordination": 4.0, "bond_A": 1.887, "bader_charge_e": 2.5}, "Sc": {"coordination": 4.1, "bond_A": 2.064, "bader_charge_e": 1.9}, "N": {"coordination": 3.8, "bond_A": 1.919, "bader_charge_e": -2.34}, "O": {"coordination": 2.8, "bond_A": 1.869, "bader_charge_e": -1.59}}, "mean_stress_in_the_plane_GPa": -3.6}, "gap_eV": {"r²SCAN+rVV10": 3.78, "HSE06": 4.66}}, "uniform_reversal": {"by the layered hexagonal structure": {"motion": "Each buckled layer flattens, and buckles the other way.", "barrier_meV_per_formula_unit": {"r²SCAN+rVV10": 352.1, "r²SCAN": 359.8, "PBEsol": 308.8, "LDA": 308.9, "HSE06": 351.9}, "polarisation_uC_per_cm2": {"r²SCAN+rVV10": 118.3, "r²SCAN": 118.3, "PBEsol": 117.2, "LDA": 118.7}, "steepest_slope_as_a_field_there_and_back_MV_per_cm": {"r²SCAN+rVV10": [32.1, 30.8], "r²SCAN": [32.3, 30.9], "PBEsol": [28.9, 27.7], "LDA": [29.8, 28.7]}, "reversed_state's_energy_meV_per_formula_unit": {"r²SCAN+rVV10": 10.9, "r²SCAN": 10.9, "PBEsol": 9.3, "LDA": 9.4}, "r²SCAN+rVV10": {"anions'_mean_travel_against_the_cations_A": 1.132, "effective_charge_of_an_anion_over_that_travel_e": -2.9, "images": {"charge_switched_uC_per_cm2": [0.0, 6.4, 17.1, 33.3, 55.9, 85.9, 118.7, 150.6, 180.3, 203.3, 219.5, 230.2, 236.6], "energy_meV_per_formula_unit": [0.0, 14.7, 59.8, 131.2, 222.4, 313.9, 351.8, 316.2, 227.4, 136.6, 67.3, 24.6, 10.9], "largest_force_left_eV_per_A": 0.04}}, "top": {"r²SCAN+rVV10": {"a_A": 3.189, "c_A": 4.516, "c_over_a": 1.416, "mean_u": 0.5007, "least_and_most_buckling_of_a_column_A": [-0.01, 0.0], "volume_per_cation_site_A3": 19.89, "by_element": {"Al": {"coordination": 3.3, "bond_A": 1.818, "bader_charge_e": 2.52}, "Sc": {"coordination": 4.3, "bond_A": 2.018, "bader_charge_e": 1.86}, "N": {"coordination": 3.4, "bond_A": 1.857, "bader_charge_e": -2.35}, "O": {"coordination": 2.3, "bond_A": 1.824, "bader_charge_e": -1.61}}, "mean_stress_in_the_plane_GPa": -32.8}, "gap_eV": {"r²SCAN+rVV10": 2.27, "HSE06": 3.08}}}}, "lowest_free_path_found": {"search": "PET-MAD relaxed 10 paths, towards 1 reversed state. The one that was kept, by its r²SCAN+rVV10 top, began as the route by the layered hexagonal structure, taken by single columns. It has 21 high summits in PET-MAD, of which r²SCAN+rVV10 refined 1.", "barrier_meV_per_formula_unit": {"r²SCAN+rVV10": 73.0, "r²SCAN": 70.3, "PBEsol": 70.2, "LDA": 73.1, "HSE06": 69.8}, "r²SCAN+rVV10": {"barrier_eV_per_cell": 3.5, "barrier_over_the_lowest_uniform_one": 0.21, "columns_at_the_top": {"under a fifth of the way": 15, "on their way": 2, "over four fifths of the way": 7}}, "top": {"r²SCAN+rVV10": {"a_A": 3.189, "c_A": 5.108, "c_over_a": 1.602, "mean_u": 0.4634, "least_and_most_buckling_of_a_column_A": [-0.65, 0.7], "volume_per_cation_site_A3": 22.49, "by_element": {"Al": {"coordination": 3.9, "bond_A": 1.88, "bader_charge_e": 2.5}, "Sc": {"coordination": 4.0, "bond_A": 2.062, "bader_charge_e": 1.9}, "N": {"coordination": 3.7, "bond_A": 1.912, "bader_charge_e": -2.34}, "O": {"coordination": 2.7, "bond_A": 1.866, "bader_charge_e": -1.6}}, "mean_stress_in_the_plane_GPa": -4.4}, "gap_eV": {"r²SCAN+rVV10": 3.73, "HSE06": 4.59}}}, "changes": {"from": "Al0.75Sc0.25N with O on 6.25% of the anion sites and compensating vacancies on 2.08% of the cation sites, as a (0001) film at 0% biaxial strain", "the barrier to uniform reversal by the layered hexagonal structure, in meV per formula unit": {"r²SCAN+rVV10": 69.1, "r²SCAN": 67.9, "PBEsol": 67.0, "LDA": 69.8, "HSE06": 68.0, "methods_agree_on_the_sign": "yes"}, "the barrier on the lowest free path found, in meV per formula unit": {"r²SCAN+rVV10": 0.7, "r²SCAN": 0.3, "PBEsol": 1.2, "LDA": 1.7, "HSE06": -0.1, "methods_agree_on_the_sign": "too close to tell"}, "the polarisation that reverses by the layered hexagonal structure, in μC/cm²": {"r²SCAN+rVV10": 5.6, "r²SCAN": 5.4, "PBEsol": 5.7, "LDA": 6.0, "methods_agree_on_the_sign": "yes"}}, "r²SCAN+rVV10_structure_at_the_top_by_the_layered_hexagonal_structure": {"cell_A": [[9.567, 0.0, 0.0], [0.0, 11.047, 0.0], [0.0, 0.0, 9.033]], "fractional_positions": {"Al": "0.9973 0.0057 0.9731; 0.1523 0.2563 0.9708; 0.9969 0.1637 0.2241; 0.1633 0.4122 0.2315; 0.9967 0.0007 0.4698; 0.1541 0.2488 0.4718; 0.9898 0.1661 0.7193; 0.1538 0.4166 0.7091; 0.9992 0.4972 0.9688; 0.0046 0.6691 0.2238; 0.1640 0.9192 0.2236; 0.9932 0.5021 0.4728; 0.1651 0.7493 0.4698; 0.9964 0.6656 0.7182; 0.1601 0.9172 0.7184; 0.3265 0.1734 0.2212; 0.4989 0.4114 0.2269; 0.5038 0.2492 0.4749; 0.5088 0.7446 0.9647; 0.5004 0.9201 0.2231; 0.5054 0.7486 0.4757; 0.5057 0.9149 0.7192; 0.8336 0.2511 0.9712; 0.6645 0.1623 0.2257; 0.6716 0.9986 0.4721; 0.8296 0.2484 0.4730; 0.6701 0.1631 0.7207; 0.8368 0.4149 0.7217; 0.6762 0.5056 0.9667; 0.8387 0.7496 0.9706; 0.8385 0.9196 0.2283; 0.6732 0.5016 0.4779; 0.8387 0.7523 0.4721; 0.6791 0.6716 0.7193; 0.8381 0.9172 0.7147", "Sc": "0.1642 0.7482 0.9706; 0.3319 0.0022 0.9725; 0.4993 0.2618 0.9762; 0.3340 0.9994 0.4703; 0.3233 0.1719 0.7221; 0.5033 0.4226 0.7240; 0.3358 0.6536 0.2108; 0.3296 0.4913 0.4702; 0.3335 0.6633 0.7246; 0.6739 0.9956 0.9718; 0.8359 0.4133 0.2220; 0.6720 0.6707 0.2234", "N": "0.0013 0.0021 0.2246; 0.1574 0.2490 0.2183; 0.9939 0.1638 0.4726; 0.1430 0.4088 0.4690; 0.9992 0.0034 0.7188; 0.1423 0.2572 0.7256; 0.9932 0.1680 0.9715; 0.0128 0.5079 0.2167; 0.1635 0.7556 0.2188; 0.0015 0.6649 0.4736; 0.1534 0.9117 0.4693; 0.9962 0.5021 0.7250; 0.1542 0.7543 0.7222; 0.9893 0.6573 0.9690; 0.1539 0.9230 0.9730; 0.3328 0.0052 0.2241; 0.4992 0.2465 0.2240; 0.3284 0.1835 0.4719; 0.5192 0.4111 0.4814; 0.3330 0.9882 0.7192; 0.5102 0.2445 0.7262; 0.3165 0.1806 0.9724; 0.3321 0.4759 0.2389; 0.4979 0.7602 0.2189; 0.3352 0.6761 0.4707; 0.5142 0.9112 0.4739; 0.3165 0.4891 0.7027; 0.5164 0.7513 0.7221; 0.5003 0.9038 0.9688; 0.6686 0.9975 0.2247; 0.8305 0.2360 0.2291; 0.6649 0.1627 0.4717; 0.8333 0.4153 0.4737; 0.6718 0.9986 0.7198; 0.8287 0.2507 0.7158; 0.6743 0.1719 0.9749; 0.8352 0.4140 0.9706; 0.6554 0.4945 0.2171; 0.8505 0.7586 0.2296; 0.6727 0.6664 0.4728; 0.8348 0.9174 0.4722; 0.6853 0.5103 0.7282; 0.8391 0.7546 0.7137; 0.6752 0.6692 0.9708; 0.8500 0.9088 0.9713", "O": "0.1515 0.4132 0.9724; 0.5130 0.4360 0.9718; 0.3497 0.6655 0.9663"}}, "run_times": ["one route's r²SCAN+rVV10 relaxations and elastic bands in our DFT code, with starts and steps from PET-MAD (95 atoms): 517 s on 8 vCPUs (AMD EPYC 9755).", "a search for paths with PET-MAD, and its r²SCAN+rVV10 saddles in our DFT code, 2 runs (95 atoms): 2,562 to 6,762 s each on 16 vCPUs (AMD EPYC 9755).", "r²SCAN+rVV10 single points in our DFT code, with a search for lower electronic states and Bader charges (95 atoms): 551 s on 8 vCPUs (AMD EPYC 9755).", "the phases, bands and saddle relaxed again in r²SCAN, in our DFT code, with steps from PET-MAD (95 atoms): 417 s on 8 vCPUs (AMD EPYC 9755).", "r²SCAN single points in our DFT code, with a search for lower electronic states (95 atoms): 254 s on 8 vCPUs (AMD EPYC 9755).", "the phases, bands and saddle relaxed again in PBEsol, in our DFT code, with steps from PET-MAD (95 atoms): 332 s on 8 vCPUs (AMD EPYC 9755).", "PBEsol single points in our DFT code, with a search for lower electronic states (95 atoms): 42 s on 8 vCPUs (AMD EPYC 9755).", "the phases, bands and saddle relaxed again in LDA, in our DFT code, with steps from PET-MAD (95 atoms): 432 s on 8 vCPUs (AMD EPYC 9755).", "LDA single points in our DFT code, with a search for lower electronic states (95 atoms): 59 s on 8 vCPUs (AMD EPYC 9755).", "HSE06 single points in our DFT code, with a search for lower electronic states (95 atoms): 26 s on one H100.", "r²SCAN+rVV10 single points in our DFT code, with a search for lower electronic states and Berry phases (95 atoms): 398 s on 8 vCPUs (AMD EPYC 9755).", "r²SCAN single points in our DFT code, with a search for lower electronic states and Berry phases (95 atoms): 382 s on 8 vCPUs (AMD EPYC 9755).", "PBEsol single points in our DFT code, with a search for lower electronic states and Berry phases (95 atoms): 86 s on 8 vCPUs (AMD EPYC 9755).", "LDA single points in our DFT code, with a search for lower electronic states and Berry phases (95 atoms): 88 s on 8 vCPUs (AMD EPYC 9755)."]}